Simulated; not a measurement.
{"formula": "Y2IrAgGa4", "space_group": "Amm2", "property": "relaxed structure and formation energy", "method": {"name": "r²SCAN", "program": "dft", "known_error": "On alloys and other crystals with few anions or none in our tests, it missed measured formation enthalpies by 0.05 eV per atom and volumes by 1.5% on average. Its competing phases and elements may have used any of our builds. Put on one zero, their energies agreed within 0.13 meV per atom in nine of ten, but about one magnetic run in fifty ended in another state."}, "notes": ["A learned potential took the relaxation's first steps, and DFT finished it. No distortion of lower symmetry was looked for, except any that an order of spins or orbitals brings, so the crystal may be unstable against one.", "The values with spin–orbit coupling rest on a further run, with no atom moved. All the others leave it out.", "The hull is built from a list of measured and predicted phases of these elements, in the same method. Most of those were relaxed by a learned potential and then loosely by DFT, which in a few left the potential's cell as it was.", "In our tests the cohesive energies of 22 transition metals missed by 0.4 eV per atom on average, and a compound carries its elements' errors in proportion.", "The states at the Fermi level are averaged over about 0.1 eV.", "A label such as Y1 counts that element's sites, in the structure's order.", "The formation energy is relative to hcp Y (ferromagnetic in r²SCAN, unlike the real metal; the moments lower that metal by about 40 meV per Y atom), fcc Ir, fcc Ag and α-Ga.", "Our list of phases has no other structure of this formula, so none was compared."], "values": {"formation_energy_eV_per_atom": -0.674, "energy_above_hull_meV_per_atom": 42, "cohesive_energy_eV_per_atom": 4.37, "band_gap_eV": 0.0, "states_at_fermi_level_per_eV_per_atom": 0.38, "unenhanced_sommerfeld_coefficient_mJ_per_K2_per_mol_of_atoms": 0.9, "density_g_per_cm3": 8.46, "volume_Å3_per_atom": 18.57, "magnetic_order": "none", "formation_energy_with_spin_orbit_eV_per_atom": -0.673, "band_gap_with_spin_orbit_eV": 0.0, "states_at_fermi_level_with_spin_orbit_per_eV_per_atom": 0.38, "dimensions_of_bonding": 3, "is_polar": true, "nearest_neighbours_Å": {"Ga–Ga": 2.54, "Ir–Ga": 2.63, "Ag–Ga": 2.67, "Y–Ir": 2.94, "Y–Ag": 2.96}, "neighbours": {"Y1": "3 Ir (1 at 2.94 and 2 at 3.09 Å), 10 Ga (4 at 2.99, 2 at 3.19 and 4 at 3.34 Å), 2 Ag at 3.52 Å and 2 Y at 3.76 Å", "Y2": "3 Ag (1 at 2.96 and 2 at 3.07 Å), 10 Ga (4 at 3.03, 2 at 3.19 and 4 at 3.38 Å), 2 Ir at 3.51 Å and 2 Y at 3.76 Å", "Ir": "6 Ga (2 at 2.63 and 4 at 2.65 Å) and 3 Y (1 at 2.94 and 2 at 3.09 Å)", "Ag": "6 Ga (4 at 2.67 and 2 at 2.68 Å) and 3 Y (1 at 2.96 and 2 at 3.07 Å)", "Ga1": "2 Ga at 2.54 and 2.72 Å, 2 Ir at 2.65 Å, 1 Ag at 2.68 Å and 5 Y (2 at 3.03, 1 at 3.19 and 2 at 3.34 Å)", "Ga2": "1 Ir at 2.63 Å, 2 Ga at 2.65 and 2.72 Å, 2 Ag at 2.67 Å and 5 Y (2 at 2.99, 1 at 3.19 and 2 at 3.38 Å)"}, "lowest_mixture_of_other_formulas": [{"formula": "Y2Ir3Ga5", "space_group": "Ibam", "share_of_atoms": 0.312, "formation_energy_eV_per_atom": -0.843, "structure_is_from": "Alexandria"}, {"formula": "Y3IrGa5", "space_group": "P-62m", "share_of_atoms": 0.281, "formation_energy_eV_per_atom": -0.837, "structure_is_by_analogy": true}, {"formula": "YGa2", "space_group": "P6/mmm", "share_of_atoms": 0.281, "formation_energy_eV_per_atom": -0.773, "structure_is_from": "the Materials Project"}, {"formula": "Ag", "share_of_atoms": 0.125}], "energy_above_that_mixture_meV_per_atom": 42}, "structure": {"cell": {"a": 6.626, "b": 4.389, "c": 10.216}, "sites": [["Y", "2a", 0, 0, 0], ["Y", "2b", 0.5, 0, 0.1731], ["Ir", "2a", 0, 0, 0.2877], ["Ag", "2b", 0.5, 0, 0.8829], ["Ga", "4c", 0.1915, 0, 0.7134], ["Ga", "4c", 0.3, 0, 0.4568]], "relaxed_in": "r²SCAN", "before_relaxation": {"source": "a calculated one from the Open Quantum Materials Database", "space_group": "Amm2", "cell": {"a": 6.707, "b": 4.387, "c": 10.314}, "sites": [["Y", "2a", 0, 0, 0], ["Y", "2b", 0.5, 0, 0.1664], ["Ir", "2a", 0, 0, 0.2862], ["Ag", "2b", 0.5, 0, 0.8775], ["Ga", "4c", 0.1922, 0, 0.7114], ["Ga", "4c", 0.2991, 0, 0.4527]]}}, "notes_on_the_results": {"notes": ["No lower state came from starting with parallel or opposed spins."]}, "run_times": {"relaxation_and_ground_state": ["The learned potential PET-MAD, first guess at the structure, which DFT may not use (8 atoms): 13 s on 4 vCPUs (AMD EPYC).", "r²SCAN single point, 8 runs (8 atoms): from 11 s (320 k-points, light settings) to 33 s (600 k-points) on 4 vCPUs (AMD EPYC), summing to 2.8 min.", "r²SCAN single point, 4 runs (16 atoms, spin-polarised, light settings): from 19 s (120 k-points) to 29 s (160 k-points) on 16 vCPUs (AMD EPYC), summing to 94 s.", "r²SCAN relaxation (8 atoms, 300 k-points, 5 steps): 12 s on 16 vCPUs (AMD EPYC).", "r²SCAN single point with band energies (8 atoms, 288 k-points, bands at 262 k-points): 16 s on 16 vCPUs (AMD EPYC).", "r²SCAN single point with density of states (8 atoms, 144 k-points, 1,152-point k-mesh for the density of states): 12 s on 16 vCPUs (AMD EPYC).", "r²SCAN+SOC single point with density of states (8 atoms, 144 k-points, 1,152-point k-mesh for the density of states): 42 s on 16 vCPUs (AMD EPYC).", "Together these used 59 vCPU-minutes."]}}